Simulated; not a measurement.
{"formula": "Ga5As3S3", "space_group": "Pmm2", "property": "point defect", "of": {"defect": "Pm on Ga's site", "site": ["Ga", "2g", 0, 0.3454, 0.0274]}, "method": {"name": "r²SCAN supercell at one k-point, searched from several starting structures in PBEsol, corrected for its size, and set against HSE06's band edges, with the 4f electrons of Pm held in the core, as many as Pm³⁺ has", "program": "VASP 6.6.1, with our DFT code for the band edges and the permittivity, and pydefect 0.10.1 for the correction", "known_error": "This sort of defect wasn't checked systematically, but donors' levels deeper than 0.1 eV were 0.4 eV from measured ones on average, and anion vacancies' 0.6 eV; any level at which the 4f shell of Pm gains or loses an electron is missing, and so is any charge that needs one; formation energies were 0.5 eV off for Schottky and Frenkel pairs, nearly all in halides, and a like calculation of neutral oxygen vacancies was 0.8 eV off."}, "notes": ["The 4f electrons of Pm are held in the core, so any band edge, level or trapping that they would bring is left out.", "An electron that might trap itself beside it wasn't sought. Only the nearest neighbours are listed, so longer bonds may be left out.", "The remaining notes are on the crystal's structure and ground state.", "The gap in r²SCAN is typically 20 to 30% too narrow, by our tests."], "caution": "Some of these results are doubtful; see the notes after them.", "values": {"host_band_gap_eV": 1.71, "stable_charges": [0], "transition_levels": [], "formation_energy_with_fermi_level_at_valence_band_top_eV": {"0": 1.29, "-2": 5.22}, "formation_energy_with_fermi_level_in_mid_gap_eV": 1.29, "growth_for_these_energies": {"favours_the_defect": "most", "chemical_potentials_from_elements_at_0_K_eV": {"Pm": -4.62, "Ga": -0.6}, "in_equilibrium_with": ["the phases into which the crystal would decompose, in its place", "solid Ga₂S₃ from the Materials Project", "solid Pm₃GaS₆ (structure by analogy)"]}}, "structure": {"cell": {"a": 3.884, "b": 11.606, "c": 5.577}, "sites": [["Ga", "1a", 0, 0, 0], ["Ga", "2g", 0, 0.3454, 0.0274], ["Ga", "2h", 0.5, 0.1748, 0.5042], ["As", "1c", 0.5, 0, 0.2597], ["As", "2g", 0, 0.1767, 0.7627], ["S", "1b", 0, 0.5, 0.7964], ["S", "2h", 0.5, 0.3401, 0.2738]], "relaxed_in": "r²SCAN", "starting_structure": "a calculated one, made by putting other elements into a structure from the Materials Project or the Crystallography Open Database and relaxing it with the learned potential PET-OMat"}, "ground_state": {"method": "r²SCAN", "program": "our DFT code", "energy_above_hull_meV_per_atom": 20, "magnetic_order": "none"}, "notes_on_the_results": {"notes": ["Charges from +2 to −2 were calculated, in a supercell of 55 atoms whose images lie 9.6 Å apart. There, at one mean-value k-point, away from Γ, VASP relaxed 19 defect structures with PBEsol, and then, with r²SCAN, the best at each charge that the defect held. A relaxation stops, often at its first step in the second functional, once it is predicted to gain under 4 meV more in the first or 8 meV in the second, and that gain is counted. One that runs out of steps may have up to 50 meV left. The size correction (after Kumagai and Oba) uses a static permittivity of 10.2 to 12.7 by axis. Of three sites it is on the one that is lowest at a charge of 0, by 0.47 and 2.87 eV in PBEsol. Its other charges were started only there, and on another site its levels may differ.", "Aligned by the mean electrostatic potential, HSE06's valence-band top lies 0.19 eV below r²SCAN's, and its conduction-band bottom 0.23 eV above r²SCAN's, whose gap is 1.29 eV with the supercell's settings. Unless it is said below, a deep level stays put while those edges move, so its depth changes by that edge's shift.", "The defect is neutral at every Fermi level, with no level in the gap. No negative state was found to be stable in the gap (though the crossing (0/−2) lies only 0.26 eV inside the conduction band).", "At a charge of 0, it has 6 S at 2.63 to 3.16 Å and 1 Ga at 3.16 Å, where Ga had 3 S at 2.21 to 2.38 Å and 1 As at 2.45 Å (of which 1 As is now 3.77 Å away), and lies 1.8 Å off the site.", "At a charge of −2 it or the atoms near it can rearrange, but the best such structure that was found misses being stable by 0.52 eV where it comes nearest: it has 5 S at 2.64 to 3.02 Å and 1 Ga at 3.11 Å, where Ga had 3 S at 2.21 to 2.38 Å and 1 As at 2.45 Å (of which 1 As is now 3.80 Å away), and lies 1.8 Å off the site.", "These energies put the crystal 20 meV per atom above its competing phases of other formulas, which is within the functional's error, so it is taken as level with them, which narrows the chemical potentials' range or fixes them.", "With the Fermi level at the valence-band top, the formation energy is 3.69 eV at a charge of +2 and 4.18 eV at +1. By these runs those charges are never stable, and in a larger cell the defect may not keep them."]}, "run_times": {"this_property": ["Our DFT code, r²SCAN single point (11 atoms, 32 k-points): 12 s on 4 vCPUs (Intel Xeon).", "Our DFT code, HSE06 single point with band energies (11 atoms, 64 k-points, bands at 4 k-points): 1.8 min on 16 vCPUs (AMD EPYC).", "Our DFT code, r²SCAN single point with band energies (11 atoms, 72 k-points, bands at 4 k-points): 20 s on 4 vCPUs (Intel Xeon).", "Our DFT code, r²SCAN DFPT Γ-point phonons, permittivity and Born charges with their ground state (11 atoms, 100 k-points, further k-points of its own for the field's response): 2.2 min on 16 vCPUs (Intel Xeon).", "pydefect, finite-size charge corrections, 19 runs: 2 to 6 s each on 4 vCPUs (AMD EPYC), summing to 49 s.", "Its runs, timed or not, include those on the perfect crystal, and any on an element, but not those behind its hull of competing phases."]}}